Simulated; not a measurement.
{"formula": "La5Ir4Sn10", "space_group": "P4/mbm", "property": "Mössbauer parameters", "of": {"nucleus": "193Ir"}, "method": {"name": "r²SCAN", "program": "dft", "known_error": "These runs use's own PAW data, which differ from the ground state's."}, "notes": ["Spin–orbit coupling is left out, which can move the gradients at and beside Ir and Sn. In our tests it moved some heavy elements' by next to nothing, and Bi's in Bi₂Se₃ by over half.", "Where the asymmetry is near 1, the signs and Vzz's axis say little."], "structure": {"cell": {"a": 14.196, "c": 4.719}, "sites": [["La", "2a", 0, 0, 0], ["La", "4h", 0.1109, 0.6109, 0.5], ["La", "4h", 0.3229, 0.8229, 0.5], ["Ir", "8i", 0.0272, 0.2453, 0], ["Sn", "4g", 0.4295, 0.9295, 0], ["Sn", "8i", 0.1546, 0.8015, 0], ["Sn", "8j", 0.0018, 0.1636, 0.5]], "relaxed_in": "r²SCAN", "starting_structure": "a calculated one from the Materials Project"}, "values": {"sites": {"Ir": {"isomer_shift_mm_per_s": -0.55, "quadrupole_splitting_mm_per_s": 1.44, "Vzz_1e21_V_per_m2": 8.2, "asymmetry": 0.94, "Vzz_axis": "at right angles to c (towards a neighbouring Sn)"}}}, "ground_state": {"method": "r²SCAN", "program": "dft", "energy_above_hull_meV_per_atom": 12, "magnetic_order": "none"}, "notes_on_the_results": {"notes": ["The parameters are for atoms at rest. Velocities are for the γ ray of 73 keV. The splitting has the sign of eQVzz, for the ground level's tabulated quadrupole moment Q of +751 mb (Stone, IAEA, INDC(NDS)-0833, 2021).", "By Löwdin's projections in the DFT code, Ir's d orbitals hold 8.18 electrons, and dxy + dx²−y² − (dxz + dyz)/2 − dz² is +0.06, with z along the axis of Vzz. These counts move charge from anions to cations, so they compare only between sites with like neighbours, and to about 0.03 electron. A positive imbalance makes Vzz more positive, but uneven p orbitals, which aren't counted, often outweigh it.", "The isomer shift is against Ir metal, from the density at the nucleus by a straight line that is fitted to the measured shifts of 7 sites. So few sites make the known error itself unsure, and five of them are complex ions, which we calculated in salts of our own choice."]}, "run_times": {"this_property": ["r²SCAN single point with electric field gradients (38 atoms, 108 k-points): 5.0 min on 4 vCPUs (Intel Xeon).", "r²SCAN single point with electric field gradients on a coarser k-mesh as a check (38 atoms, 81 k-points): 73 s on 4 vCPUs (Intel Xeon).", "r²SCAN single point (38 atoms, 108 k-points): 84 s on 16 vCPUs (AMD EPYC).", "Together these used 47 vCPU-minutes."]}}